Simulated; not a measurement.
{"material": "amorphous Si₄₃Se₅₇", "nominal_atomic_percent": {"Se": 57.0, "Si": 43.0}, "how_its_cells_were_made": "A learned potential (a NEP) cooled 6 melts of about 100 atoms (starting temperature 1200 K) at 0.7 K/ps, under 0.3 GPa, and another, PET-MAD, annealed them. VASP, in r²SCAN+rVV10 without spin, then relaxed each glass's atoms and volume at 0 K. The melts were cooled under a load, which was chosen to bring six trial glasses near their measured densities. So fast a quench leaves more disorder than a real glass has, and the composition may really crystallise or unmix.", "cell": "Number 5 of 6. One cell's values scatter about the glass's.", "atoms_in_the_cell": {"Se": 57, "Si": 43}, "structure": {"method": "A learned potential's quench, last relaxed in r²SCAN+rVV10 by our DFT code.", "cubic_cell_side_angstrom": 14.547, "positions_angstrom": {"Se": [[1.07, 8.56, 13.13], [3.5, 8.73, 4.22], [14.53, 6.42, 1.48], [10.42, 12.6, 9.67], [2.9, 0.17, 13.18], [4.16, 3.11, 0.97], [10.46, 6.55, 10.63], [2.39, 10.49, 1.5], [5.05, 5.53, 6.03], [0.67, 3.44, 7.18], [6.74, 0.35, 5.21], [8.46, 2.84, 14.36], [9.5, 9.99, 3.19], [13.87, 7.34, 10.36], [6.47, 2.98, 8.17], [1.28, 2.86, 11.49], [13.06, 4.36, 13.75], [1.14, 11.55, 5.05], [13.45, 4.99, 4.62], [2.98, 0.92, 8.87], [6.42, 0.03, 1.5], [5.5, 2.37, 11.94], [3.37, 4.98, 9.39], [0.39, 2.72, 2.02], [12.14, 8.07, 13.74], [8.79, 1.71, 11.02], [7.04, 8.27, 5.04], [11.78, 1.98, 5.78], [3.55, 8.38, 7.86], [11.11, 9.34, 8.52], [14.4, 14.2, 7.13], [9.47, 9.93, 11.89], [4.53, 12.44, 4.14], [9.18, 0.66, 7.72], [6.85, 5.08, 10.85], [8.31, 6.44, 7.78], [2.62, 5.28, 3.52], [3.96, 11.37, 12.59], [11.62, 12.04, 1.46], [6.31, 8.71, 10.48], [4.19, 6.16, 13.02], [5.92, 13.82, 10.44], [6.19, 10.91, 7.64], [13.71, 0.22, 14.54], [12.36, 3.34, 10.03], [10.52, 14.16, 13.25], [13.76, 14.14, 3.52], [11.68, 11.89, 6.01], [13.52, 14.38, 10.87], [8.72, 6.78, 13.71], [1.67, 11.8, 9.36], [5.46, 7.89, 1.39], [10.64, 1.18, 2.1], [7.74, 11.98, 14.07], [8.34, 3.73, 5.28], [2.5, 0.69, 4.63], [13.17, 10.89, 11.4]], "Si": [[14.15, 1.92, 10.19], [3.22, 8.33, 1.86], [11.1, 10.59, 10.47], [12.46, 0.71, 12.67], [8.19, 11.58, 6.79], [7.4, 1.48, 12.84], [8.54, 13.77, 6.06], [9.63, 3.31, 12.44], [3.14, 6.6, 11.03], [4.01, 8.65, 10.1], [7.9, 10.4, 4.77], [2.85, 4.53, 14.14], [7.57, 12.59, 1.72], [1.81, 13.56, 6.08], [11.73, 0.5, 4.02], [2.87, 10.96, 3.7], [4.99, 12.29, 9.03], [3.72, 2.38, 13.38], [11.98, 2.99, 12.28], [6.32, 11.29, 3.28], [13.86, 2.89, 5.44], [5.73, 9.02, 3.34], [8.86, 5.44, 11.83], [7.67, 1.95, 6.58], [0.68, 4.56, 12.95], [2.29, 6.18, 1.38], [6.64, 6.76, 9.33], [0.43, 1.48, 3.93], [7.05, 4.76, 6.84], [10.37, 13.3, 4.71], [4.63, 6.38, 8.1], [10.3, 11.33, 7.75], [4.73, 13.55, 12.48], [11.63, 14.18, 0.69], [10.27, 7.88, 12.48], [3.57, 10.95, 10.37], [6.63, 13.99, 13.82], [0.82, 1.41, 8.25], [3.01, 13.27, 8.13], [9.72, 12.23, 2.72], [13.59, 8.77, 12.12], [0.96, 6.63, 11.8], [0.45, 4.8, 3.0]]}}, "density": {"method": "The volume that VASP's r²SCAN+rVV10 gave after the learned potential's quench.", "known_error": "It was about 4% under the measured density in 32 chalcogenide glasses and films.", "g_per_cm3": 3.08}, "thermal_conductivity": {"method": "Calculated by the harmonic theory of Allen and Feldman, in r²SCAN+rVV10 without spin, by our plane-wave PAW DFT code. That relaxed the cell's atoms again at its volume, to 0.003 eV/Å, and found its force constants by perturbation theory, at 300 eV and Γ. They were interpolated to 4×4×4 wavevectors, with the long-ranged forces of the Born charges. A mode's diffusivity sums its couplings to the others by the heat flux, and we gave that sum's delta function a Gaussian's standard deviation of 0.59 meV, which is four spacings of the lower half of the modes. The modes have Bose–Einstein statistics, and the structure is frozen at every temperature. Anharmonicity, the long free paths of sound waves, any electrons' heat and a film's interfaces are left out.", "known_error": "It usually reads low, and it failed its check on changes. For about 35 chalcogenide glasses and films at room temperature, it gave a median of about 0.75 of the measured value, and 0.6 to 1.15 for eight in ten. Most bulk selenides read about 0.7, as did Ge₂Sb₂Te₅, the best-measured film, while one laboratory's films and two Te-rich glasses mostly read high. It followed the changes among bulk Ge–Ga–Se glasses, but among like tellurides it did worse than assuming none. Other temperatures are unchecked, and many such glasses soften or crystallise below 600 K.", "at_300_k_w_per_m_k": 0.174, "along_x_y_and_z_at_300_k_w_per_m_k": [0.167, 0.191, 0.164], "by_temperature_w_per_m_k": {"100 K": 0.135, "150 K": 0.152, "200 K": 0.163, "250 K": 0.17, "300 K": 0.174, "400 K": 0.179, "500 K": 0.181, "600 K": 0.183}}, "dielectric_response": {"method": "Perturbation theory in r²SCAN+rVV10 by our DFT code, on one shifted k-point, with the ions' part from the harmonic modes at Γ. One soft mode can dominate that part in a cell.", "known_error": "These weren't checked against measurements, and defect levels in a quenched cell's gap can inflate them. In 99 chalcogenide cells the electronic constant was a median 6% above that of a method in VASP, and the static one 9%.", "electronic_dielectric_constant": 5.27, "static_dielectric_constant": 6.79, "mean_born_charges_e": {"Se": -1.21, "Si": 1.61}}, "run_times": ["r²SCAN+rVV10 relaxation, perturbation theory with a field and Allen–Feldman sums in our DFT code (100 atoms): 977 s on 16 vCPUs (AMD EPYC)."]}